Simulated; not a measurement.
{"formula": "Sc2PdGe", "space_group": "P2_1/m", "property": "plasma frequency and Fermi velocity", "method": {"name": "r²SCAN", "program": "The DFT code and BoltzTraP2 26.3.1", "known_error": "In our tests on 28 metals, its plasma frequencies missed the measured ones by 13% in the median and were mostly too high, most of all in the magnets Fe and FeSn, at 1.7 and 2.6 times the measured."}, "notes": ["BoltzTraP2 interpolated the bands from 7520 irreducible k-points. The sums over the Fermi surface are at 300 K, without spin–orbit coupling. The plasma frequency is Drude's, unscreened. All electrons are taken to have one mean free path λ, which isn't calculated. Correlations that make electrons heavier are left out."], "values": {"plasma_frequency_eV": 1.76, "rms_fermi_velocity_1e5_m_per_s": 3.76, "resistivity_times_mean_free_path_1e-16_ohm_m2": 69.0, "lowest_plasma_frequency_eV": 0.8, "highest_plasma_frequency_eV": 2.72, "resistivity_times_mean_free_path_along_best_axis_1e-16_ohm_m2": 34.2, "resistivity_times_mean_free_path_along_worst_axis_1e-16_ohm_m2": 182}, "structure": {"cell": {"a": 5.477, "b": 4.171, "c": 7.139, "beta": 110.16}, "sites": [["Sc", "2e", 0.2109, 0.25, 0.4381], ["Sc", "2e", 0.2222, 0.25, 0.916], ["Pd", "2e", 0.6489, 0.25, 0.2913], ["Ge", "2e", 0.6814, 0.25, 0.794]], "relaxed_in": "r²SCAN", "starting_structure": "a calculated one from the Alexandria database"}, "ground_state": {"method": "r²SCAN", "program": "dft", "energy_above_hull_meV_per_atom": 14, "magnetic_order": "none"}, "notes_on_the_results": {"notes": ["The plasma frequency is 2.72 eV along c, 1.14 along b and 0.80 normal to the bc plane, with a root mean square of 1.76. On their own k-mesh, these sums have 0.16 states per eV and atom at the Fermi level.", "The resistivity times λ is 34.2 × 10⁻¹⁶ Ω m² along c, 114 along b and 182 normal to the bc plane, with a harmonic mean of 69.0."]}, "run_times": {"this_property": ["r²SCAN single point with band energies, 14 runs (8 atoms, 294 k-points): from 9 s (bands at 144 k-points) to 44 s (bands at 1,504 k-points) on 16 vCPUs (AMD EPYC), summing to 5.7 min.", "BoltzTraP2, band interpolation and Boltzmann transport, 4 runs (8 atoms): from 2 s (6 bands, 144 irreducible k-points) to 38 s (7 bands, 2,714 irreducible k-points) on 4 vCPUs (AMD EPYC), summing to 47 s.", "BoltzTraP2, band interpolation and Boltzmann transport (8 atoms, 7 bands, 7,520 irreducible k-points): 2.7 min on 32 vCPUs (AMD EPYC).", "Together these used 3.0 vCPU-hours."]}}